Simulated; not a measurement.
{"material": "amorphous SiO₂/largely crystalline HfO₂ with an oxide layer of 75% Ho and 25% Ti", "family": "dipole layers between amorphous silica and largely crystalline hafnia", "design": {"dopant": "Ti", "codopant": "Ho", "share": 75}, "added_cations_1e14_per_cm2": {"Ho": 5.44, "Ti": 1.81}, "method": "Learned potentials made this structure. NEP89 quenched the two films, and PET-MAD relaxed them, and then, with every mass set to 25 u, melted the middle of the stack at 5000 K, held it at 3200 K for 4.5 ps, cooled it to 1400 K in 9 ps and then to 100 K, and relaxed it. r²SCAN in our DFT code at 500 eV (PAW, Γ point, dipole correction) then relaxed it for up to 12 steps, towards 0.12 eV/Å. Atoms tagged 0 stayed where the potentials put them, and those tagged 2 moved as one body. The undoped stacks' and crystalline oxides' values were calculated beforehand in our DFT code, with the same PAW files. A threshold shift is the vacuum step of a blank, which is the same stack with a layer of HfO₂, less this stack's. The learned potential is poor for open 4f shells, so it melted Y in place of Ho, and only the DFT relaxation tells the two apart. There Ho is trivalent, with its 4f electrons held in the core, so their levels are left out of the gap.", "check_against_measurements": "This method missed its check: for six elements, differences between mean shifts were 0.32 V off, where 0.25 was allowed and predicting no change gives 0.44. That supports a large change's direction, and not its size. The other quantities are unchecked. No measured shift was compared for Ho. Measured with Ti alone, in other stacks: about +0.25 V for 1 nm of its oxide (Maeng et al., Applied Physics Letters 96, 082905, 2010).", "limits": "There is no silicon channel, gate metal or fixed charge, and the layer was put at the interface by hand. The potentials have no explicit long-range electrostatics. PET-MAD's energies favour large dipoles more than r²SCAN's do, so it probably exaggerates differences between layers. The slab's free faces can set its gap. The melt's height is fixed by an assumed volume for each oxide, which the added thickness mostly repeats.", "note": "This is one small glass. Its step scatters from glass to glass by 0.6 to 1.2 V, depending on the layer, so only the mean of many is a prediction. A state's shares are as our DFT code divides it among the atoms, and another division would give other shares.", "caution": "Some of these results are doubtful; see the notes after them.", "zero_of_the_shifts": "The blank only adds HfO₂ to HfO₂, which should shift nothing, yet its vacuum step lies 0.26 ± 0.05 V from that of the stack with no layer, for an unknown cause. So the zero of these shifts is unsure by about that much, and those from the blank were mostly more negative than the measured ones. This layer's mean shift is negative from the blank and positive from the stack with no layer, so the calculation doesn't show which way it moves a threshold.", "threshold_shift_of_all_cells_V": {"mean": -0.199, "standard_error": 0.074, "cells": 127, "mean_from_the_stack_with_no_layer": 0.061}, "r2SCAN": {"vacuum_step_hafnia_less_silica_eV": -2.556, "slab_gap_eV": 3.413, "highest_filled_state_shares": {"O": 0.96, "Si": 0.04, "Hf": 0.0, "Ho": 0.0, "Ti": 0.0}, "lowest_empty_state_shares": {"O": 0.2, "Si": 0.01, "Hf": 0.03, "Ho": 0.01, "Ti": 0.75}, "threshold_shift_V": 1.558, "largest_force_left_eV_per_angstrom": 0.085, "dopants": {"Ho": {"effective_coordination_number": 5.53, "oxygen_bond_angstrom": 2.267, "share_of_its_oxygens_on_Si": 0.33, "share_of_its_oxygens_on_Hf": 0.63}, "Ti": {"effective_coordination_number": 3.77, "oxygen_bond_angstrom": 1.824, "share_of_its_oxygens_on_Si": 0.5, "share_of_its_oxygens_on_Hf": 0.38}}, "Si_O_Si_bridges": 42, "oxygens_on_one_Si": 12, "O_O_bonds": 0}, "structure_from_the_learned_potentials": {"cell_angstrom": [10.5, 10.5, 29.0], "elements": "O O Si Si Si Si O Si O O O Si O O O O O O O O Si Si Si Si O O O O O O O Si O O O O O O Si O Si O O O Si Si Si Si O O Si Si Si O O O Si O O O O O O Si Si Si O O O O O O Hf O O O Hf O Hf O O Hf Hf O Hf O O O O Hf O Hf Hf O O O O O O O O O O O O O O O O Hf O O Hf Hf O Hf O O O O Hf Hf Hf O Hf Hf Hf Hf O O O O O O Hf O O O O Hf Hf O O Hf Ho O O O O O O Ho O O O Ho Ho O Ti O Ti O Ho O Ho", "tags": "010000111110011101010010010000100010011011011011111011111011000100110000112111222221222122211122112221212111111212222112121212211211222112112121111111111111111111111", "positions_angstrom": [[1.488, 1.186, 6.856], [3.519, 1.419, 9.892], [5.208, 3.607, 6.2], [2.001, 6.512, 8.421], [0.108, 1.765, 7.55], [2.524, 10.424, 6.63], [0.094, 1.238, 11.963], [6.612, 8.614, 13.412], [3.383, 4.02, 10.332], [2.689, 2.475, 12.372], [5.004, 1.476, 14.197], [10.142, 4.735, 7.85], [2.964, 9.984, 8.148], [8.791, 5.41, 14.187], [4.517, 9.505, 10.084], [7.849, 7.843, 12.759], [0.076, 7.246, 5.056], [10.339, 3.988, 12.601], [6.92, 10.474, 6.068], [7.371, 8.491, 17.095], [5.449, 0.636, 6.402], [6.545, 5.991, 6.341], [3.547, 5.604, 10.737], [3.738, 6.014, 6.065], [5.057, 3.62, 7.816], [6.683, 3.744, 9.723], [7.717, 6.801, 5.585], [5.443, 2.107, 5.723], [2.614, 6.814, 5.232], [1.752, 9.341, 5.698], [2.492, 6.66, 9.963], [5.653, 4.68, 8.879], [9.348, 0.839, 7.041], [1.266, 7.563, 7.424], [6.017, 7.936, 14.737], [9.539, 5.99, 7.029], [3.376, 6.123, 7.65], [10.063, 6.586, 12.212], [8.184, 3.946, 10.233], [9.103, 8.836, 6.171], [5.822, 9.012, 10.829], [0.04, 1.245, 9.09], [10.342, 3.314, 7.07], [9.261, 8.563, 10.584], [6.437, 0.953, 14.596], [9.23, 7.217, 5.985], [2.747, 2.615, 10.728], [6.125, 7.74, 16.335], [4.964, 5.716, 9.935], [9.104, 4.566, 9.065], [10.394, 1.957, 10.547], [4.172, 0.146, 9.027], [9.381, 8.055, 12.159], [10.098, 9.075, 13.124], [8.873, 2.536, 10.596], [6.704, 7.905, 10.009], [9.299, 5.215, 12.629], [7.96, 9.428, 8.265], [1.184, 2.927, 10.369], [7.076, 10.121, 10.753], [6.523, 4.466, 5.774], [3.907, 4.44, 5.637], [3.986, 0.092, 5.882], [7.91, 9.016, 9.81], [1.427, 7.761, 5.808], [8.323, 10.082, 6.839], [5.883, 4.935, 13.995], [3.49, 5.826, 12.314], [5.176, 6.732, 5.874], [1.083, 5.178, 8.461], [6.45, 5.825, 7.992], [5.37, 0.556, 8.021], [0.87, 1.144, 16.479], [4.104, 4.059, 16.54], [7.646, 4.267, 22.122], [9.243, 4.299, 16.591], [5.984, 9.937, 18.195], [9.474, 5.643, 20.259], [7.647, 8.048, 23.501], [0.652, 6.802, 21.919], [4.147, 4.273, 22.131], [5.898, 5.384, 22.405], [4.145, 8.051, 23.506], [0.593, 10.327, 18.149], [5.897, 0.14, 22.413], [0.647, 4.272, 22.131], [9.397, 1.502, 23.893], [7.433, 3.063, 18.616], [2.396, 1.507, 23.901], [4.147, 2.803, 23.525], [5.897, 1.504, 23.891], [0.756, 6.756, 19.719], [7.626, 6.971, 19.815], [4.582, 3.278, 18.956], [2.397, 9.199, 23.938], [2.397, 3.952, 23.944], [6.235, 6.118, 16.409], [1.696, 4.289, 14.487], [9.393, 3.948, 23.943], [0.65, 9.526, 22.121], [4.139, 1.554, 21.938], [4.168, 5.809, 18.269], [2.395, 6.757, 23.884], [5.925, 0.625, 20.149], [7.645, 1.55, 21.936], [0.779, 5.278, 18.212], [9.507, 0.153, 16.01], [5.864, 5.745, 20.288], [2.391, 6.69, 15.691], [5.851, 4.531, 17.907], [5.934, 8.263, 19.515], [4.135, 6.802, 21.92], [9.454, 9.227, 17.567], [0.649, 8.049, 23.506], [5.899, 9.195, 23.933], [2.397, 0.145, 22.418], [7.647, 9.522, 22.114], [4.295, 0.542, 18.132], [0.096, 7.857, 16.721], [4.145, 9.526, 22.121], [3.909, 1.563, 19.834], [0.647, 2.802, 23.525], [7.902, 1.57, 19.91], [9.398, 6.752, 23.873], [0.568, 1.418, 19.741], [9.397, 5.383, 22.405], [2.396, 5.389, 22.41], [4.166, 6.982, 19.816], [7.858, 0.27, 18.304], [5.9, 3.949, 23.944], [2.132, 2.617, 16.989], [2.346, 0.364, 20.328], [5.895, 6.755, 23.871], [0.649, 1.554, 21.938], [7.647, 2.8, 23.521], [7.682, 5.586, 18.434], [9.518, 2.873, 20.188], [9.396, 9.193, 23.931], [2.365, 7.901, 19.076], [9.322, 4.232, 18.63], [9.398, 0.139, 22.414], [9.378, 8.008, 19.283], [7.645, 6.796, 21.917], [2.758, 4.17, 18.19], [8.212, 2.035, 16.642], [0.471, 1.836, 14.593], [6.256, 0.64, 16.248], [7.091, 10.122, 13.834], [8.141, 4.892, 11.556], [6.592, 3.559, 16.265], [2.456, 0.046, 16.0], [2.405, 8.5, 16.874], [7.757, 1.907, 14.452], [4.842, 8.477, 17.029], [5.406, 8.668, 12.347], [3.645, 5.369, 14.42], [9.428, 0.505, 13.627], [2.17, 2.79, 19.605], [7.135, 4.901, 15.099], [2.438, 5.646, 20.287], [1.178, 2.993, 13.306], [10.147, 2.216, 17.935], [0.3, 5.74, 15.764], [9.435, 0.301, 20.354], [4.083, 1.741, 16.144]]}, "structure_after_r2SCAN": {"cell_angstrom": [10.5, 10.5, 29.0], "elements": "O O Si Si Si Si O Si O O O Si O O O O O O O O Si Si Si Si O O O O O O O Si O O O O O O Si O Si O O O Si Si Si Si O O Si Si Si O O O Si O O O O O O Si Si Si O O O O O O Hf O O O Hf O Hf O O Hf Hf O Hf O O O O Hf O Hf Hf O O O O O O O O O O O O O O O O Hf O O Hf Hf O Hf O O O O Hf Hf Hf O Hf Hf Hf Hf O O O O O O Hf O O O O Hf Hf O O Hf Ho O O O O O O Ho O O O Ho Ho O Ti O Ti O Ho O Ho", "tags": "010000111110011101010010010000100010011011011011111011111011000100110000112111222221222122211122112221212111111212222112121212211211222112112121111111111111111111111", "positions_angstrom": [[1.488, 1.186, 6.856], [3.505, 1.443, 9.8], [5.208, 3.607, 6.2], [2.001, 6.512, 8.421], [0.108, 1.765, 7.55], [2.524, 10.424, 6.63], [0.186, 1.049, 11.881], [6.881, 8.257, 13.273], [3.338, 4.037, 10.218], [2.918, 2.388, 12.292], [5.414, 1.042, 14.09], [10.142, 4.735, 7.85], [2.964, 9.984, 8.148], [8.996, 5.269, 14.169], [4.596, 9.618, 10.18], [8.049, 7.485, 12.514], [0.076, 7.246, 5.056], [10.378, 3.691, 12.726], [6.92, 10.474, 6.068], [7.815, 8.089, 16.879], [5.449, 0.636, 6.402], [6.545, 5.991, 6.341], [3.547, 5.591, 10.702], [3.738, 6.014, 6.065], [5.057, 3.62, 7.816], [6.694, 3.732, 9.715], [7.717, 6.801, 5.585], [5.443, 2.107, 5.723], [2.614, 6.814, 5.232], [1.752, 9.341, 5.698], [2.5, 6.668, 9.966], [5.653, 4.68, 8.879], [9.348, 0.839, 7.041], [1.266, 7.563, 7.424], [6.38, 7.466, 14.579], [9.539, 5.99, 7.029], [3.376, 6.123, 7.65], [10.253, 6.245, 11.985], [8.203, 3.851, 10.221], [9.103, 8.836, 6.171], [5.904, 8.986, 10.822], [0.149, 1.248, 9.078], [10.342, 3.314, 7.07], [9.327, 8.231, 10.34], [6.855, 0.55, 14.495], [9.23, 7.217, 5.985], [2.793, 2.616, 10.665], [6.535, 7.334, 16.179], [4.982, 5.702, 9.955], [9.128, 4.538, 9.092], [10.427, 1.885, 10.543], [4.172, 0.146, 9.027], [9.566, 7.716, 11.891], [10.34, 8.727, 12.813], [8.9, 2.429, 10.548], [6.652, 7.868, 9.893], [9.442, 4.984, 12.6], [7.96, 9.428, 8.265], [1.187, 2.918, 10.524], [7.265, 9.964, 10.808], [6.523, 4.466, 5.774], [3.907, 4.44, 5.637], [3.986, 0.092, 5.882], [7.956, 8.864, 9.746], [1.427, 7.761, 5.808], [8.323, 10.082, 6.839], [6.048, 4.54, 13.841], [3.528, 5.716, 12.29], [5.176, 6.732, 5.874], [1.083, 5.178, 8.461], [6.45, 5.825, 7.992], [5.37, 0.556, 8.021], [1.347, 0.708, 16.29], [4.567, 3.575, 16.387], [8.209, 3.776, 21.942], [9.856, 3.749, 16.478], [6.487, 9.512, 18.035], [10.02, 5.173, 20.097], [8.21, 7.557, 23.32], [1.214, 6.311, 21.739], [4.71, 3.782, 21.951], [6.46, 4.893, 22.225], [4.708, 7.56, 23.326], [1.138, 9.834, 17.95], [6.46, -0.351, 22.233], [1.21, 3.781, 21.951], [9.959, 1.012, 23.713], [7.966, 2.604, 18.463], [2.958, 1.016, 23.721], [4.709, 2.312, 23.344], [6.46, 1.014, 23.711], [1.298, 6.292, 19.553], [8.177, 6.496, 19.636], [5.106, 2.814, 18.786], [2.96, 8.709, 23.757], [2.959, 3.461, 23.764], [6.636, 5.719, 16.313], [1.924, 3.952, 14.406], [9.956, 3.457, 23.762], [1.212, 9.035, 21.941], [4.702, 1.063, 21.758], [4.692, 5.343, 18.118], [2.958, 6.266, 23.704], [6.471, 0.148, 19.974], [8.208, 1.059, 21.756], [1.299, 4.842, 18.051], [9.966, -0.277, 15.858], [6.416, 5.244, 20.091], [2.829, 6.234, 15.645], [6.389, 4.092, 17.791], [6.479, 7.779, 19.336], [4.698, 6.311, 21.74], [9.938, 8.809, 17.404], [1.211, 7.559, 23.326], [6.462, 8.704, 23.752], [2.96, -0.346, 22.238], [8.21, 9.031, 21.934], [4.776, 0.09, 17.981], [0.563, 7.437, 16.551], [4.708, 9.036, 21.941], [4.439, 1.111, 19.665], [1.209, 2.312, 23.345], [8.467, 1.091, 19.726], [9.961, 6.262, 23.693], [1.121, 0.923, 19.563], [9.96, 4.892, 22.225], [2.959, 4.899, 22.23], [4.705, 6.526, 19.632], [8.38, -0.188, 18.126], [6.463, 3.458, 23.763], [2.572, 2.176, 16.821], [2.896, -0.122, 20.156], [6.458, 6.264, 23.691], [1.211, 1.064, 21.758], [8.209, 2.31, 23.341], [8.248, 5.129, 18.24], [10.065, 2.396, 20.061], [9.958, 8.702, 23.751], [2.893, 7.428, 18.908], [9.869, 3.741, 18.49], [9.961, -0.352, 22.234], [9.894, 7.541, 19.102], [8.208, 6.305, 21.737], [3.277, 3.72, 18.006], [8.714, 1.657, 16.468], [0.858, 1.422, 14.452], [6.713, 0.287, 16.154], [7.484, 9.686, 13.793], [8.2, 4.68, 11.622], [7.133, 3.214, 16.111], [2.929, -0.381, 15.825], [2.842, 8.091, 16.737], [8.172, 1.489, 14.32], [5.274, 8.073, 16.905], [5.594, 8.502, 12.333], [3.875, 4.953, 14.244], [9.781, 0.085, 13.545], [2.698, 2.307, 19.421], [7.348, 4.582, 14.896], [2.976, 5.176, 20.118], [1.337, 2.706, 13.197], [10.618, 1.689, 17.824], [0.7, 5.328, 15.695], [9.99, -0.196, 20.174], [4.519, 1.281, 16.028]]}, "notes_on_the_results": {"known_limit": "Where our DFT code holds a lanthanide's 4f shell in the core, it uses pslibrary's PAW files with an added f projector. That projector was set by agreement with VASP, so a repeat in VASP isn't wholly independent. "}, "run_times": ["melt and quench of 2 cells with the learned potential PET-MAD, 64 runs (165 atoms): 2,099 to 6,058 s each on 4 vCPUs (AMD EPYC, Intel Xeon).", "r²SCAN relaxation in our DFT code, 128 runs (165 atoms): 140 to 911 s each on 16 vCPUs (AMD EPYC, Intel Xeon).", "HSE06 single point in our DFT code, 4 runs (165 atoms): 481 to 736 s each on 16 vCPUs (AMD EPYC)."]}